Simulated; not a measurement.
{"formula": "CdF2", "space_group": "Fm-3m", "property": "sound speeds, the Debye temperature, and rough estimates of the thermal conductivity", "method": {"name": "Christoffel's equation for sound, starting from the crystal as relaxed in r²SCAN+rVV10", "program": "dft", "run_in": "r²SCAN+rVV10", "by_quantity": ["Debye temperature, longitudinal speed of sound, transverse speed of sound: r²SCAN+rVV10, from the elastic constants"], "in_general": "The elastic constants, from strained cells in the ground state's own method, give the speeds and the Debye temperature. Cahill's model gives the conductivity of a glass, and Slack's formula a rough one for the crystal, with no scattering calculated and the anharmonicity guessed from Poisson's ratio. In our test on 51 measured crystals, with r²SCAN's elastic constants, Slack's was typically off by a factor of 2.6, either way. The ground state's own program gives the stresses. Our own scripts fit the elastic constants to them, and apply the published formulas."}, "values": {"longitudinal_sound_speed_of_a_polycrystal_in_km/s": 5.06, "shear_sound_speed_of_a_polycrystal_in_km/s": 2.35, "Debye_mean_of_the_sound_speeds_in_km/s": 2.61, "highest_sound_speed_in_any_direction_in_km/s": 5.5, "lowest_sound_speed_in_any_direction_in_km/s": 1.98, "acoustic_impedance_of_a_polycrystal_in_MRayl": 32.7, "Debye_temperature_from_the_elastic_constants_in_K": 332, "least_lattice_thermal_conductivity_at_300_K_by_Cahill's_model_in_W/(m_K)": 0.89, "lattice_thermal_conductivity_at_300_K_by_Slack's_formula_in_W/(m_K)": 4.1}, "structure": {"cell": {"a": 5.365}, "sites": [["Cd", "4a", 0, 0, 0], ["F", "8c", 0.25, 0.25, 0.25]], "relaxed_in": "r²SCAN+rVV10", "starting_structure": "a measured one from the Crystallography Open Database"}, "notes_on_the_results": {"notes": ["Sound, from the elastic constants by the DFT code's r²SCAN+rVV10: in a polycrystal 5.06 km/s lengthwise and 2.35 in shear, from a bulk modulus of 118 GPa, a shear modulus of 35.7 GPa and a density of 6.47 g/cm³. Its acoustic impedance is 32.7 MRayl.", "The three waves' speeds in km/s are 5.50, 1.98 and 1.98 along a. Over all directions they range from 1.98 to 5.50.", "Debye temperature: 332 K, from a mean speed of 2.61 km/s, which is over the single crystal's directions and weights the slowest waves most.", "Cahill's model gives 0.89 W/(m K) at 300 K for the conductivity that its lattice would have as a glass, which is roughly the least that it could have.", "Slack's formula gives 4.1 W/(m K) at 300 K, for 3 atoms in the primitive cell and a Grüneisen parameter of 2.24, which is only guessed from Poisson's ratio, 0.36. No scattering of phonons was calculated."]}, "run_times": {"this_calculation": ["r²SCAN+rVV10 relaxation in a fixed cell for the elastic constants, 2 runs (3 atoms, 8×8×8 k-mesh, 3 steps): 7 s each on 4 vCPUs (Intel Xeon)."]}}